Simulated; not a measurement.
{"formula": "Th4P3S", "space_group": "R-3m", "property": "optical response and colour of a metal", "method": {"name": "r²SCAN", "program": "dft", "known_error": "In our tests on 21 metals, its reflectance near 633 nm missed the measured one by 4 percentage points in the median, but by 19 to 28 in copper, TiN and AuAl₂, and in an earlier test by 38 in VN."}, "notes": ["The spectrum is that of independent particles, without local fields or spin–orbit coupling. The free electrons' damping isn't calculated, but taken as 0.1 eV. The transitions between bands are smeared by 0.1 eV, and their lifetimes, which would smooth peaks and dips, are left out.", "A reflectance is a flat surface's at normal incidence, and the colour is that of its mirror reflection in daylight. They and ε are means over polarisations. The film is free-standing and has that mean ε, and the sunlight is AM1.5G. The sphere is far smaller than the wavelength, and a value for a range is a mean over photon energy. The dip is the lowest clear local minimum from 390 to 750 nm, and its place is only rough.", "The lowest plasmon is taken as the first energy at which ε₁ rises through zero with an ε₂ under 2, or under 5 if that zero is sharp. The strongest peak of energy loss can lie far higher. Over 8 eV ε₁ often grazes zero, so the plasmon can be many eV wide, and another zero could have counted. Its energy hasn't been tested against measurement."], "caution": "The crystal's structure or ground state is in some doubt; see the notes after the results.", "values": {"unscreened_plasma_energy_of_free_electrons_eV": 5.1, "polarisation_of_plasmon_and_onset": "none, as they are those of the mean ε", "lowest_plasmon_eV": 12.78, "interband_onset_eV": null, "reflectance_percent": {"450 nm": 20, "550 nm": 20, "633 nm": 45, "650 nm": 50}, "permittivity_at_633_nm": {"ε1": -2.3, "ε2": 3.7}, "dip_in_reflectance": {"wavelength_nm": 500, "reflectance_percent": 16}, "interband_ε2": {"0.5 eV": 39, "0.75 eV": 30, "1 eV": 12, "1.25 eV": 6.0, "1.5 eV": 4.0, "2 eV": 3.3, "3 eV": 3.9, "5 eV": 10}, "plasmonic_quality_−ε1/ε2_at_633_nm": 0.63, "colour_CIELAB": {"L*": 57, "a*": 25, "b*": 10, "C*": 26}, "sunlight_absorbed_by_an_opaque_piece_percent": 43, "daylight_through_a_10_nm_film_percent": 71, "width_of_hyperbolic_range_eV": 0.0, "absorption_of_a_small_sphere_in_water_um2_per_um3": {"400 to 700 nm": 25, "700 to 1350 nm": 11}, "mean_interband_ε2_from_800_to_2500_nm": 17}, "structure": {"cell": {"a": 4.132, "c": 40.278}, "sites": [["Th", "6c", 0, 0, 0.1251], ["Th", "6c", 0, 0, 0.3757], ["P", "3a", 0, 0, 0], ["P", "6c", 0, 0, 0.249], ["S", "3b", 0, 0, 0.5]], "relaxed_in": "r²SCAN", "starting_structure": "a calculated one from the Alexandria database"}, "ground_state": {"method": "r²SCAN", "program": "dft", "energy_above_hull_meV_per_atom": 6, "magnetic_order": "none"}, "notes_on_the_results": {"notes": ["The mean ε₁ first rises through zero at 2.18 eV, but with an ε₂ of 3.2 that is too damped to count as a plasmon. With such a loss a zero counts only if its width is under a fifth of its energy, and this one's width is 0.64 eV. The lowest zero that is sharp, or has little loss, is the plasmon at 12.78 eV.", "Up to 8 eV, the mean ε₂ of the transitions between bands has local peaks of 11 at 4.8 eV and 11 at 7.4 eV. It is already over 1 at 0.3 eV, the lowest energy that is looked at, so no onset is given. A clear window, in which it stays under 1 just above the plasmon, is looked for only where the plasmon lies under 5 eV.", "Between 0.5 and 5 eV, a small sphere of it in water absorbs with its most prominent peak at 1.92 eV, where its cross-section for each volume is 52 μm² per μm³ and ε is −2.7 + 3.7i for the polarisation that absorbs most. The sphere's plasmon needs ε₁ near −3.5 and a small ε₂.", "From 4.91 eV to 5.00 eV, ε₁ is negative for one polarisation and positive for another. But to count as hyperbolic it has to be larger in size than ε₂ in both, and no such range is 0.05 eV wide. Within that stretch it comes nearest at 4.98 eV, where ε is 0.17 + 11i across c and −0.14 + 9.8i along c.", "The remaining notes are on the crystal's structure and ground state.", "The crystal lies 6 meV per atom above another structure of this formula, one built by analogy with a form of Th₄As₃S, in space group P2/c."]}, "run_times": {"this_property": ["r²SCAN single point with independent-particle optics (8 atoms, 392 k-points, 140 bands, k·p interpolation between the k-points): 2.1 min on 4 vCPUs (Intel Xeon)."]}}